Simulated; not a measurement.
{"material": "amorphous Al₀.₉Si₀.₁O₁.₁₃N₀.₂₈ on GaN", "family": "amorphous insulators on GaN and silicon carbide", "design": {"channel": "GaN", "host": "Al", "guest": "Si", "share": 0.1, "nitrogen": 0.2}, "what": "one periodic stack of amorphous Al₀.₉Si₀.₁O₁.₁₃N₀.₂₈ and GaN(0001), with two interfaces", "formula": "Al52Ga120H18N138O72Si6", "method": "Quenched from the melt with the learned potential PET-MAD, and partly relaxed in r²SCAN with the channel's inner planes held. The barriers use this stack's line-up, HSE06 edges for the channel, and dielectric-dependent PBE0 edges for the vibrating glass. The channel is two mirrored halves, whose backs are capped with hydrogen and face each other across a gap.", "check_against_measurements": {"summary": "Barriers for holes were compared with 18 photoemission values from three groups, mostly of simple oxides on GaN. A change of insulator within one group's values was 0.63 eV off, against 1.03 eV for predicting no change, but among the metal oxides alone it was hardly better than predicting no change. Barriers for electrons failed the same check (1.6 eV off, no better than no change), and oxynitrides, the interface's own dipole and the other properties are unchecked.", "properties": {"barrier for holes": {"bar": "missed, with an error in a change of 0.63 eV, where 0.5 was allowed and predicting no change gives 1.03", "least_change_taken_as_resolved": "0.65 eV"}}, "failed": {"barrier for electrons": "an error in a change of 1.63 eV, against a bar of 0.50 and 1.60 for predicting no change"}}, "known_limit": "Against 12 measured cases on GaN and SiC, ten of this method's conduction edges were within about 0.8 eV, as often high as low. MgO's was about 3 eV too low, and that of an oxide of Al and Ti 1.5 eV too high. So a change in the barrier for electrons between insulators was no better than predicting none.", "caveats": ["By our own rule, a cell is partly crystallised if its cations' strongest Bragg peak is over half a perfect crystal's. Glassy ones have 0.15 to 0.4 of it, and some lie between.", "The hybrid's gaps of these glasses can miss those of real films by about 2 eV either way. Silica's is 9.9 eV against a measured 8.9 (Afanas'ev and Stesmans, 2000), and MgO's barriers on GaN are 2.3 eV for holes and 0.1 for electrons, against a measured 1.2 and 2.8 (Supardan and colleagues, 2019)."], "against_photoemission": "This very pair wasn't compared. In the check's Al₂O₃ on GaN, the insulator's conduction edge over the channel's valence edge is 0.13 eV above the median of 3 series of measurements (whose values span 0.8 eV), and the barrier for holes is within 0.1 eV of the median of 2 series of measurements (whose values span 0.8 eV). Nitrogen moves the valence edge, and this design may miss by another amount.", "quench_ps": 13.8, "partly_crystallised": false, "strongest_bragg_peak_of_the_cations": 0.315, "barriers_ev": {"electrons": 2.013, "holes": 0.912}, "r2scan_gap_at_one_k_point_ev": 1.541, "largest_force_left_ev_angstrom": 0.051, "structure_from_learned_potential": {"lattice_angstrom": [[9.567, 5.524, 0.0], [-9.567, 5.524, 0.0], [0.0, 0.0, 47.531]], "sites_fractional": [["Ga", 0.0097, 0.5089, 0.592], ["Ga", 0.1724, 0.8394, 0.5901], ["Ga", 0.0044, 0.9996, 0.5911], ["Ga", 0.1735, 0.3366, 0.5885], ["Ga", 0.3389, 0.6703, 0.5897], ["Ga", 0.3427, 0.1765, 0.5887], ["Ga", 0.5061, 0.507, 0.5874], ["Ga", 0.6712, 0.8399, 0.5913], ["Ga", 0.5045, 0.0032, 0.5886], ["Ga", 0.6754, 0.3366, 0.5886], ["Ga", 0.8332, 0.6678, 0.5924], ["Ga", 0.842, 0.17, 0.5883], ["N", 0.1743, 0.674, 0.577], ["N", 0.338, 0.0057, 0.5766], ["N", 0.1693, 0.165, 0.5768], ["N", 0.3374, 0.5056, 0.5752], ["N", 0.5043, 0.8369, 0.5766], ["N", 0.5098, 0.3408, 0.5757], ["N", 0.6754, 0.6761, 0.5766], ["N", 0.8403, 0.002, 0.5768], ["N", 0.6724, 0.1672, 0.5757], ["N", 0.8393, 0.5066, 0.5775], ["N", 0.001, 0.8323, 0.578], ["N", 0.0072, 0.3401, 0.5765], ["Ga", 0.1674, 0.6671, 0.5359], ["Ga", 0.3336, 0.0003, 0.5354], ["Ga", 0.1664, 0.1659, 0.5355], ["Ga", 0.3336, 0.501, 0.5348], ["Ga", 0.5007, 0.8333, 0.5355], ["Ga", 0.5014, 0.3344, 0.5349], ["Ga", 0.6689, 0.6687, 0.5357], ["Ga", 0.8341, 0.9997, 0.5357], ["Ga", 0.6673, 0.1665, 0.5349], ["Ga", 0.8346, 0.5018, 0.5361], ["Ga", 0.9994, 0.8327, 0.5362], ["Ga", 0.0011, 0.3349, 0.5356], ["N", 0.0, 0.5, 0.5222], ["N", 0.1667, 0.8333, 0.5222], ["N", 0.0, 0.0, 0.5222], ["N", 0.1667, 0.3333, 0.5222], ["N", 0.3333, 0.6667, 0.5222], ["N", 0.3333, 0.1667, 0.5222], ["N", 0.5, 0.5, 0.5222], ["N", 0.6667, 0.8333, 0.5222], ["N", 0.5, 0.0, 0.5222], ["N", 0.6667, 0.3333, 0.5222], ["N", 0.8333, 0.6667, 0.5222], ["N", 0.8333, 0.1667, 0.5222], ["Ga", 0.0, 0.5, 0.481], ["Ga", 0.1667, 0.8333, 0.481], ["Ga", 0.0, 0.0, 0.481], ["Ga", 0.1667, 0.3333, 0.481], ["Ga", 0.3333, 0.6667, 0.481], ["Ga", 0.3333, 0.1667, 0.481], ["Ga", 0.5, 0.5, 0.481], ["Ga", 0.6667, 0.8333, 0.481], ["Ga", 0.5, 0.0, 0.481], ["Ga", 0.6667, 0.3333, 0.481], ["Ga", 0.8333, 0.6667, 0.481], ["Ga", 0.8333, 0.1667, 0.481], ["N", 0.1667, 0.6667, 0.4675], ["N", 0.3333, 1.0, 0.4675], ["N", 0.1667, 0.1667, 0.4675], ["N", 0.3333, 0.5, 0.4675], ["N", 0.5, 0.8333, 0.4675], ["N", 0.5, 0.3333, 0.4675], ["N", 0.6667, 0.6667, 0.4675], ["N", 0.8333, 1.0, 0.4675], ["N", 0.6667, 0.1667, 0.4675], ["N", 0.8333, 0.5, 0.4675], ["N", 0.0, 0.8333, 0.4675], ["N", 1.0, 0.3333, 0.4675], ["Ga", 0.1667, 0.6667, 0.4264], ["Ga", 0.3333, 1.0, 0.4264], ["Ga", 0.1667, 0.1667, 0.4264], ["Ga", 0.3333, 0.5, 0.4264], ["Ga", 0.5, 0.8333, 0.4264], ["Ga", 0.5, 0.3333, 0.4264], ["Ga", 0.6667, 0.6667, 0.4264], ["Ga", 0.8333, 1.0, 0.4264], ["Ga", 0.6667, 0.1667, 0.4264], ["Ga", 0.8333, 0.5, 0.4264], ["Ga", 0.0, 0.8333, 0.4264], ["Ga", 1.0, 0.3333, 0.4264], ["N", 0.0, 0.5, 0.4129], ["N", 0.1667, 0.8333, 0.4129], ["N", 0.0, 0.0, 0.4129], ["N", 0.1667, 0.3333, 0.4129], ["N", 0.3333, 0.6667, 0.4129], ["N", 0.3333, 0.1667, 0.4129], ["N", 0.5, 0.5, 0.4129], ["N", 0.6667, 0.8333, 0.4129], ["N", 0.5, 0.0, 0.4129], ["N", 0.6667, 0.3333, 0.4129], ["N", 0.8333, 0.6667, 0.4129], ["N", 0.8333, 0.1667, 0.4129], ["Ga", 0.0, 0.5, 0.3717], ["Ga", 0.1667, 0.8333, 0.3717], ["Ga", 0.0, 0.0, 0.3717], ["Ga", 0.1667, 0.3333, 0.3717], ["Ga", 0.3333, 0.6667, 0.3717], ["Ga", 0.3333, 0.1667, 0.3717], ["Ga", 0.5, 0.5, 0.3717], ["Ga", 0.6667, 0.8333, 0.3717], ["Ga", 0.5, 0.0, 0.3717], ["Ga", 0.6667, 0.3333, 0.3717], ["Ga", 0.8333, 0.6667, 0.3717], ["Ga", 0.8333, 0.1667, 0.3717], ["N", 0.1667, 0.6667, 0.3583], ["N", 0.3333, 1.0, 0.3583], ["N", 0.1667, 0.1667, 0.3583], ["N", 0.3333, 0.5, 0.3583], ["N", 0.5, 0.8333, 0.3583], ["N", 0.5, 0.3333, 0.3583], ["N", 0.6667, 0.6667, 0.3583], ["N", 0.8333, 1.0, 0.3583], ["N", 0.6667, 0.1667, 0.3583], ["N", 0.8333, 0.5, 0.3583], ["N", 0.0, 0.8333, 0.3583], ["N", 1.0, 0.3333, 0.3583], ["H", 0.3333, 1.0, 0.3368], ["H", 0.1667, 0.1667, 0.3368], ["H", 0.3333, 0.5, 0.3368], ["H", 0.5, 0.8333, 0.3368], ["H", 0.6667, 0.6667, 0.3368], ["H", 0.6667, 0.1667, 0.3368], ["H", 0.8333, 0.5, 0.3368], ["H", 0.0, 0.8333, 0.3368], ["H", 1.0, 0.3333, 0.3368], ["Ga", 0.0053, 0.5021, 0.0012], ["Ga", 0.1671, 0.8351, 0.9983], ["Ga", 0.9992, 0.9987, 0.0014], ["Ga", 0.1686, 0.3361, 0.0035], ["Ga", 0.3418, 0.6701, 0.9984], ["Ga", 0.3354, 0.1667, 0.9986], ["Ga", 0.4982, 0.5004, 0.9991], ["Ga", 0.6738, 0.8313, 0.0019], ["Ga", 0.5045, 0.0092, 0.9982], ["Ga", 0.684, 0.3555, 0.9991], ["Ga", 0.8278, 0.6531, 0.9979], ["Ga", 0.8328, 0.1645, 0.0], ["N", 0.1747, 0.6702, 0.0122], ["N", 0.3329, 0.0008, 0.0129], ["N", 0.1688, 0.1668, 0.0136], ["N", 0.3355, 0.5039, 0.0141], ["N", 0.5055, 0.8384, 0.0116], ["N", 0.5043, 0.3336, 0.0118], ["N", 0.6671, 0.6611, 0.014], ["N", 0.8364, 0.002, 0.0153], ["N", 0.6714, 0.1775, 0.012], ["N", 0.8465, 0.5046, 0.0165], ["N", 0.9947, 0.8281, 0.0118], ["N", 0.9991, 0.3325, 0.0138], ["Ga", 0.1681, 0.6675, 0.054], ["Ga", 0.3331, 0.0, 0.0539], ["Ga", 0.1672, 0.166, 0.0549], ["Ga", 0.3348, 0.5017, 0.0549], ["Ga", 0.5004, 0.8342, 0.0538], ["Ga", 0.5008, 0.3331, 0.0537], ["Ga", 0.6673, 0.6654, 0.0545], ["Ga", 0.834, 0.0006, 0.0555], ["Ga", 0.6674, 0.1687, 0.0537], ["Ga", 0.8345, 0.5004, 0.056], ["Ga", 0.9986, 0.8313, 0.0537], ["Ga", 0.9988, 0.333, 0.055], ["N", 0.0, 0.5, 0.0681], ["N", 0.1667, 0.8333, 0.0681], ["N", 0.0, 0.0, 0.0681], ["N", 0.1667, 0.3333, 0.0681], ["N", 0.3333, 0.6667, 0.0681], ["N", 0.3333, 0.1667, 0.0681], ["N", 0.5, 0.5, 0.0681], ["N", 0.6667, 0.8333, 0.0681], ["N", 0.5, 0.0, 0.0681], ["N", 0.6667, 0.3333, 0.0681], ["N", 0.8333, 0.6667, 0.0681], ["N", 0.8333, 0.1667, 0.0681], ["Ga", 0.0, 0.5, 0.1093], ["Ga", 0.1667, 0.8333, 0.1093], ["Ga", 0.0, 0.0, 0.1093], ["Ga", 0.1667, 0.3333, 0.1093], ["Ga", 0.3333, 0.6667, 0.1093], ["Ga", 0.3333, 0.1667, 0.1093], ["Ga", 0.5, 0.5, 0.1093], ["Ga", 0.6667, 0.8333, 0.1093], ["Ga", 0.5, 0.0, 0.1093], ["Ga", 0.6667, 0.3333, 0.1093], ["Ga", 0.8333, 0.6667, 0.1093], ["Ga", 0.8333, 0.1667, 0.1093], ["N", 0.1667, 0.6667, 0.1228], ["N", 0.3333, 1.0, 0.1228], ["N", 0.1667, 0.1667, 0.1228], ["N", 0.3333, 0.5, 0.1228], ["N", 0.5, 0.8333, 0.1228], ["N", 0.5, 0.3333, 0.1228], ["N", 0.6667, 0.6667, 0.1228], ["N", 0.8333, 1.0, 0.1228], ["N", 0.6667, 0.1667, 0.1228], ["N", 0.8333, 0.5, 0.1228], ["N", 0.0, 0.8333, 0.1228], ["N", 1.0, 0.3333, 0.1228], ["Ga", 0.1667, 0.6667, 0.1639], ["Ga", 0.3333, 1.0, 0.1639], ["Ga", 0.1667, 0.1667, 0.1639], ["Ga", 0.3333, 0.5, 0.1639], ["Ga", 0.5, 0.8333, 0.1639], ["Ga", 0.5, 0.3333, 0.1639], ["Ga", 0.6667, 0.6667, 0.1639], ["Ga", 0.8333, 1.0, 0.1639], ["Ga", 0.6667, 0.1667, 0.1639], ["Ga", 0.8333, 0.5, 0.1639], ["Ga", 0.0, 0.8333, 0.1639], ["Ga", 1.0, 0.3333, 0.1639], ["N", 0.0, 0.5, 0.1774], ["N", 0.1667, 0.8333, 0.1774], ["N", 0.0, 0.0, 0.1774], ["N", 0.1667, 0.3333, 0.1774], ["N", 0.3333, 0.6667, 0.1774], ["N", 0.3333, 0.1667, 0.1774], ["N", 0.5, 0.5, 0.1774], ["N", 0.6667, 0.8333, 0.1774], ["N", 0.5, 0.0, 0.1774], ["N", 0.6667, 0.3333, 0.1774], ["N", 0.8333, 0.6667, 0.1774], ["N", 0.8333, 0.1667, 0.1774], ["Ga", 0.0, 0.5, 0.2186], ["Ga", 0.1667, 0.8333, 0.2186], ["Ga", 0.0, 0.0, 0.2186], ["Ga", 0.1667, 0.3333, 0.2186], ["Ga", 0.3333, 0.6667, 0.2186], ["Ga", 0.3333, 0.1667, 0.2186], ["Ga", 0.5, 0.5, 0.2186], ["Ga", 0.6667, 0.8333, 0.2186], ["Ga", 0.5, 0.0, 0.2186], ["Ga", 0.6667, 0.3333, 0.2186], ["Ga", 0.8333, 0.6667, 0.2186], ["Ga", 0.8333, 0.1667, 0.2186], ["N", 0.1667, 0.6667, 0.232], ["N", 0.3333, 1.0, 0.232], ["N", 0.1667, 0.1667, 0.232], ["N", 0.3333, 0.5, 0.232], ["N", 0.5, 0.8333, 0.232], ["N", 0.5, 0.3333, 0.232], ["N", 0.6667, 0.6667, 0.232], ["N", 0.8333, 1.0, 0.232], ["N", 0.6667, 0.1667, 0.232], ["N", 0.8333, 0.5, 0.232], ["N", 0.0, 0.8333, 0.232], ["N", 1.0, 0.3333, 0.232], ["H", 0.3333, 1.0, 0.2535], ["H", 0.1667, 0.1667, 0.2535], ["H", 0.3333, 0.5, 0.2535], ["H", 0.5, 0.8333, 0.2535], ["H", 0.6667, 0.6667, 0.2535], ["H", 0.6667, 0.1667, 0.2535], ["H", 0.8333, 0.5, 0.2535], ["H", 0.0, 0.8333, 0.2535], ["H", 1.0, 0.3333, 0.2535], ["N", 0.7756, 0.5258, 0.9645], ["Al", 0.4547, 0.7018, 0.8044], ["Al", 0.2136, 0.845, 0.9285], ["O", 0.5289, 0.2875, 0.8192], ["Al", 0.3328, 0.9894, 0.8709], ["O", 0.4733, 0.0531, 0.7739], ["O", 0.795, 0.6686, 0.6335], ["O", 0.5977, 0.2397, 0.8708], ["N", 0.8293, 0.2972, 0.6774], ["O", 0.8958, 0.7492, 0.7722], ["O", 0.0174, 0.498, 0.9604], ["Si", 0.0995, 0.7212, 0.7024], ["Al", 0.9099, 0.8782, 0.8456], ["O", 0.5449, 0.7251, 0.8369], ["O", 0.0125, 0.4826, 0.8648], ["O", 0.7114, 0.6449, 0.9193], ["O", 0.3772, 0.8442, 0.7318], ["O", 0.7735, 0.7635, 0.6784], ["Al", 0.9048, 0.2093, 0.6934], ["N", 0.4847, 0.9556, 0.8604], ["Al", 0.7057, 0.791, 0.9029], ["O", 0.8168, 0.4509, 0.8011], ["O", 0.8487, 0.9315, 0.8122], ["O", 0.4404, 0.4564, 0.8453], ["O", 0.5285, 0.2132, 0.6757], ["O", 0.3937, 0.8195, 0.8067], ["Al", 0.5671, 0.4184, 0.733], ["Al", 0.9159, 0.6483, 0.8051], ["N", 0.5155, 0.7275, 0.8999], ["O", 0.4924, 0.0362, 0.9615], ["Al", 0.1469, 0.1891, 0.949], ["Al", 0.1399, 0.5006, 0.7286], ["N", 0.6703, 0.8605, 0.6317], ["N", 0.1577, 0.3264, 0.8603], ["Al", 0.1547, 0.4789, 0.9469], ["O", 0.4957, 0.8579, 0.681], ["O", 0.6687, 0.1497, 0.9144], ["Al", 0.1397, 0.6224, 0.8839], ["Al", 0.5021, 0.853, 0.6449], ["Al", 0.24, 0.7682, 0.831], ["O", 0.9614, 0.1284, 0.7674], ["Si", 0.827, 0.9859, 0.9507], ["Si", 0.8111, 0.8945, 0.7037], ["Al", 0.301, 0.4879, 0.8443], ["Al", 0.3599, 0.192, 0.9251], ["O", 0.1389, 0.8231, 0.9609], ["O", 0.7268, 0.8363, 0.9652], ["Al", 0.6644, 0.305, 0.9042], ["O", 0.2945, 0.6466, 0.8563], ["O", 0.7388, 0.5074, 0.6786], ["Al", 0.1715, 0.1659, 0.8529], ["Al", 0.1577, 0.9745, 0.807], ["N", 0.8641, 0.0378, 0.6826], ["Al", 0.4929, 0.0126, 0.9263], ["O", 0.0921, 0.6386, 0.8093], ["Si", 0.3682, 0.7636, 0.7023], ["Al", 0.8308, 0.1423, 0.9063], ["Al", 0.6401, 0.6896, 0.6467], ["O", 0.3572, 0.679, 0.63], ["N", 0.0056, 0.5095, 0.6312], ["O", 0.5703, 0.5742, 0.7275], ["Al", 0.3595, 0.5179, 0.6442], ["Si", 0.8362, 0.6608, 0.6676], ["O", 0.8227, 0.1783, 0.8687], ["O", 0.6662, 0.3365, 0.7239], ["N", 0.3369, 0.0248, 0.9109], ["O", 0.3277, 0.1619, 0.8621], ["O", 0.0006, 0.2749, 0.9152], ["Al", 0.4167, 0.4963, 0.6996], ["O", 0.4954, 0.0019, 0.629], ["Al", 0.9748, 0.1181, 0.803], ["Al", 0.3236, 0.9559, 0.748], ["O", 0.1355, 0.1219, 0.8147], ["Al", 0.6235, 0.6104, 0.8458], ["Al", 0.8615, 0.3331, 0.6411], ["Al", 0.4987, 0.3169, 0.8533], ["Al", 0.4729, 0.0111, 0.8101], ["Al", 0.6411, 0.4307, 0.8], ["O", 0.6437, 0.4787, 0.8668], ["O", 0.296, 0.9633, 0.8235], ["O", 0.4989, 0.6187, 0.6709], ["Al", 0.1646, 0.3484, 0.8989], ["O", 0.0098, 0.8217, 0.8231], ["O", 0.4878, 0.4957, 0.9613], ["N", 0.2254, 0.7237, 0.6816], ["N", 0.2249, 0.5358, 0.9104], ["O", 0.2321, 0.2454, 0.9153], ["O", 0.0835, 0.4441, 0.7641], ["O", 0.8659, 0.1748, 0.6275], ["Al", 0.5164, 0.169, 0.6406], ["N", 0.2244, 0.0894, 0.6728], ["O", 0.6861, 0.2974, 0.6267], ["O", 0.4162, 0.1116, 0.7284], ["O", 0.0375, 0.577, 0.7199], ["N", 0.0089, 0.744, 0.6738], ["O", 0.5794, 0.7329, 0.7767], ["N", 0.3446, 0.6033, 0.7192], ["Al", 0.7024, 0.3389, 0.6885], ["Al", 0.3748, 0.1683, 0.6974], ["O", 0.0704, 0.6812, 0.9144], ["Al", 0.1059, 0.4844, 0.8], ["N", 0.9672, 0.2964, 0.8139], ["O", 0.7695, 0.236, 0.7642], ["O", 0.2877, 0.5351, 0.8078], ["Al", 0.9832, 0.3207, 0.8536], ["O", 0.568, 0.3582, 0.7669], ["O", 0.0231, 0.0226, 0.8645], ["Al", 0.1164, 0.6772, 0.6491], ["O", 0.5122, 0.5433, 0.6248], ["Si", 0.3809, 0.6778, 0.9229], ["N", 0.7159, 0.6153, 0.8119], ["O", 0.1603, 0.838, 0.6293], ["O", 0.383, 0.203, 0.6271], ["Al", 0.4738, 0.7842, 0.8659], ["O", 0.1968, 0.7985, 0.8665], ["O", 0.9335, 0.9014, 0.7228], ["O", 0.6578, 0.132, 0.8192], ["O", 0.813, 0.1172, 0.9624], ["O", 0.1571, 0.3384, 0.964], ["O", 0.6739, 0.8514, 0.7223], ["O", 0.2898, 0.1664, 0.9602], ["O", 0.9937, 0.9872, 0.6317], ["O", 0.814, 0.4754, 0.9082], ["O", 0.9953, 0.0337, 0.9605], ["N", 0.7759, 0.7481, 0.869], ["Al", 0.8459, 0.0147, 0.6445], ["O", 0.1433, 0.8461, 0.7256], ["Al", 0.7709, 0.5962, 0.8891], ["Al", 0.1042, 0.9316, 0.6544], ["O", 0.3662, 0.8211, 0.9231], ["O", 0.1779, 0.9563, 0.7706], ["O", 0.3284, 0.6315, 0.9578], ["Al", 0.2637, 0.2417, 0.6508], ["Al", 0.7582, 0.7706, 0.7908], ["Al", 0.0241, 0.8675, 0.748], ["Al", 0.7968, 0.2787, 0.8013], ["Al", 0.5844, 0.2075, 0.7525], ["Al", 0.6244, 0.5036, 0.9433], ["O", 0.2912, 0.3888, 0.6723], ["O", 0.2305, 0.3464, 0.625], ["O", 0.0182, 0.311, 0.7203], ["O", 0.5398, 0.3295, 0.9237], ["Al", 0.5397, 0.7068, 0.739], ["N", 0.8018, 0.971, 0.9158], ["Al", 0.9447, 0.2651, 0.7554], ["Al", 0.647, 0.1213, 0.8572], ["Al", 0.9273, 0.5624, 0.9391], ["O", 0.4186, 0.338, 0.7105]]}, "structure_after_r2scan": {"lattice_angstrom": [[9.567, 5.524, 0.0], [-9.567, 5.524, 0.0], [0.0, 0.0, 47.531]], "sites_fractional": [["Ga", 0.0044, 0.505, 0.5926], ["Ga", 0.1674, 0.8361, 0.5906], ["Ga", 0.999, 0.9962, 0.5914], ["Ga", 0.1692, 0.3334, 0.5886], ["Ga", 0.3343, 0.667, 0.5899], ["Ga", 0.3379, 0.1734, 0.5889], ["Ga", 0.5017, 0.5039, 0.588], ["Ga", 0.6659, 0.8366, 0.5918], ["Ga", 0.5005, 0.0005, 0.5891], ["Ga", 0.6707, 0.3334, 0.5891], ["Ga", 0.8282, 0.6646, 0.5929], ["Ga", 0.8379, 0.167, 0.5888], ["N", 0.1696, 0.6708, 0.5774], ["N", 0.3339, 0.0027, 0.5769], ["N", 0.165, 0.1619, 0.5769], ["N", 0.3337, 0.5028, 0.5753], ["N", 0.4999, 0.8343, 0.5767], ["N", 0.5057, 0.3381, 0.5759], ["N", 0.6708, 0.673, 0.5769], ["N", 0.8356, 0.999, 0.5771], ["N", 0.6688, 0.1646, 0.5759], ["N", 0.8347, 0.5036, 0.5777], ["N", 0.9966, 0.8296, 0.5781], ["N", 0.003, 0.3369, 0.5767], ["Ga", 0.1668, 0.6668, 0.5361], ["Ga", 0.3331, 0.9999, 0.5356], ["Ga", 0.1658, 0.1654, 0.5356], ["Ga", 0.3333, 0.5008, 0.535], ["Ga", 0.5002, 0.8332, 0.5357], ["Ga", 0.5012, 0.3342, 0.5351], ["Ga", 0.6685, 0.6684, 0.5359], ["Ga", 0.8336, 0.9994, 0.5359], ["Ga", 0.667, 0.1662, 0.5352], ["Ga", 0.834, 0.5014, 0.5363], ["Ga", 0.9988, 0.8323, 0.5364], ["Ga", 0.0005, 0.3346, 0.5358], ["N", 0.0, 0.5, 0.5222], ["N", 0.1667, 0.8333, 0.5222], ["N", 0.0, 0.0, 0.5222], ["N", 0.1667, 0.3333, 0.5222], ["N", 0.3333, 0.6667, 0.5222], ["N", 0.3333, 0.1667, 0.5222], ["N", 0.5, 0.5, 0.5222], ["N", 0.6667, 0.8333, 0.5222], ["N", 0.5, 0.0, 0.5222], ["N", 0.6667, 0.3333, 0.5222], ["N", 0.8333, 0.6667, 0.5222], ["N", 0.8333, 0.1667, 0.5222], ["Ga", 0.0, 0.5, 0.481], ["Ga", 0.1667, 0.8333, 0.481], ["Ga", 0.0, 0.0, 0.481], ["Ga", 0.1667, 0.3333, 0.481], ["Ga", 0.3333, 0.6667, 0.481], ["Ga", 0.3333, 0.1667, 0.481], ["Ga", 0.5, 0.5, 0.481], ["Ga", 0.6667, 0.8333, 0.481], ["Ga", 0.5, 0.0, 0.481], ["Ga", 0.6667, 0.3333, 0.481], ["Ga", 0.8333, 0.6667, 0.481], ["Ga", 0.8333, 0.1667, 0.481], ["N", 0.1667, 0.6667, 0.4675], ["N", 0.3333, 1.0, 0.4675], ["N", 0.1667, 0.1667, 0.4675], ["N", 0.3333, 0.5, 0.4675], ["N", 0.5, 0.8333, 0.4675], ["N", 0.5, 0.3333, 0.4675], ["N", 0.6667, 0.6667, 0.4675], ["N", 0.8333, 1.0, 0.4675], ["N", 0.6667, 0.1667, 0.4675], ["N", 0.8333, 0.5, 0.4675], ["N", 0.0, 0.8333, 0.4675], ["N", 1.0, 0.3333, 0.4675], ["Ga", 0.1667, 0.6667, 0.4264], ["Ga", 0.3333, 1.0, 0.4264], ["Ga", 0.1667, 0.1667, 0.4264], ["Ga", 0.3333, 0.5, 0.4264], ["Ga", 0.5, 0.8333, 0.4264], ["Ga", 0.5, 0.3333, 0.4264], ["Ga", 0.6667, 0.6667, 0.4264], ["Ga", 0.8333, 1.0, 0.4264], ["Ga", 0.6667, 0.1667, 0.4264], ["Ga", 0.8333, 0.5, 0.4264], ["Ga", 0.0, 0.8333, 0.4264], ["Ga", 1.0, 0.3333, 0.4264], ["N", 0.0, 0.5, 0.4129], ["N", 0.1667, 0.8333, 0.4129], ["N", 0.0, 0.0, 0.4129], ["N", 0.1667, 0.3333, 0.4129], ["N", 0.3333, 0.6667, 0.4129], ["N", 0.3333, 0.1667, 0.4129], ["N", 0.5, 0.5, 0.4129], ["N", 0.6667, 0.8333, 0.4129], ["N", 0.5, 0.0, 0.4129], ["N", 0.6667, 0.3333, 0.4129], ["N", 0.8333, 0.6667, 0.4129], ["N", 0.8333, 0.1667, 0.4129], ["Ga", 0.0, 0.5, 0.3717], ["Ga", 0.1667, 0.8333, 0.3717], ["Ga", 0.0, 0.0, 0.3717], ["Ga", 0.1667, 0.3333, 0.3717], ["Ga", 0.3333, 0.6667, 0.3717], ["Ga", 0.3333, 0.1667, 0.3717], ["Ga", 0.5, 0.5, 0.3717], ["Ga", 0.6667, 0.8333, 0.3717], ["Ga", 0.5, 0.0, 0.3717], ["Ga", 0.6667, 0.3333, 0.3717], ["Ga", 0.8333, 0.6667, 0.3717], ["Ga", 0.8333, 0.1667, 0.3717], ["N", 0.1667, 0.6667, 0.3583], ["N", 0.3333, 1.0, 0.3583], ["N", 0.1667, 0.1667, 0.3583], ["N", 0.3333, 0.5, 0.3583], ["N", 0.5, 0.8333, 0.3583], ["N", 0.5, 0.3333, 0.3583], ["N", 0.6667, 0.6667, 0.3583], ["N", 0.8333, 1.0, 0.3583], ["N", 0.6667, 0.1667, 0.3583], ["N", 0.8333, 0.5, 0.3583], ["N", 0.0, 0.8333, 0.3583], ["N", 1.0, 0.3333, 0.3583], ["H", 0.3333, 1.0, 0.3368], ["H", 0.1667, 0.1667, 0.3368], ["H", 0.3333, 0.5, 0.3368], ["H", 0.5, 0.8333, 0.3368], ["H", 0.6667, 0.6667, 0.3368], ["H", 0.6667, 0.1667, 0.3368], ["H", 0.8333, 0.5, 0.3368], ["H", 0.0, 0.8333, 0.3368], ["H", 1.0, 0.3333, 0.3368], ["Ga", 0.0005, 0.4994, 0.0016], ["Ga", 0.1624, 0.8322, 0.9985], ["Ga", 0.9939, 0.9954, 0.0015], ["Ga", 0.1642, 0.3334, 0.004], ["Ga", 0.3365, 0.6669, 0.9984], ["Ga", 0.3311, 0.1645, 0.9989], ["Ga", 0.4934, 0.4975, 0.9996], ["Ga", 0.669, 0.8286, 0.0022], ["Ga", 0.4999, 0.0053, 0.9981], ["Ga", 0.6805, 0.3553, 0.9983], ["Ga", 0.8222, 0.6494, 0.9982], ["Ga", 0.8281, 0.1616, 0.0001], ["N", 0.1706, 0.6676, 0.0123], ["N", 0.329, 0.9985, 0.0128], ["N", 0.1642, 0.1639, 0.0138], ["N", 0.331, 0.5014, 0.0143], ["N", 0.5009, 0.8349, 0.0118], ["N", 0.5004, 0.3312, 0.012], ["N", 0.663, 0.6585, 0.0142], ["N", 0.8325, 0.9996, 0.0155], ["N", 0.6671, 0.1757, 0.0116], ["N", 0.8429, 0.5027, 0.0167], ["N", 0.9903, 0.8257, 0.012], ["N", 0.9947, 0.3299, 0.0141], ["Ga", 0.1677, 0.6673, 0.0539], ["Ga", 0.3326, 0.9998, 0.0538], ["Ga", 0.1666, 0.1656, 0.0549], ["Ga", 0.3343, 0.5015, 0.055], ["Ga", 0.4996, 0.8337, 0.0538], ["Ga", 0.5005, 0.3328, 0.0536], ["Ga", 0.6669, 0.6652, 0.0546], ["Ga", 0.8336, 0.0004, 0.0555], ["Ga", 0.6667, 0.1688, 0.0534], ["Ga", 0.8342, 0.5003, 0.056], ["Ga", 0.9979, 0.8311, 0.0537], ["Ga", 0.9981, 0.3327, 0.055], ["N", 0.0, 0.5, 0.0681], ["N", 0.1667, 0.8333, 0.0681], ["N", 0.0, 0.0, 0.0681], ["N", 0.1667, 0.3333, 0.0681], ["N", 0.3333, 0.6667, 0.0681], ["N", 0.3333, 0.1667, 0.0681], ["N", 0.5, 0.5, 0.0681], ["N", 0.6667, 0.8333, 0.0681], ["N", 0.5, 0.0, 0.0681], ["N", 0.6667, 0.3333, 0.0681], ["N", 0.8333, 0.6667, 0.0681], ["N", 0.8333, 0.1667, 0.0681], ["Ga", 0.0, 0.5, 0.1093], ["Ga", 0.1667, 0.8333, 0.1093], ["Ga", 0.0, 0.0, 0.1093], ["Ga", 0.1667, 0.3333, 0.1093], ["Ga", 0.3333, 0.6667, 0.1093], ["Ga", 0.3333, 0.1667, 0.1093], ["Ga", 0.5, 0.5, 0.1093], ["Ga", 0.6667, 0.8333, 0.1093], ["Ga", 0.5, 0.0, 0.1093], ["Ga", 0.6667, 0.3333, 0.1093], ["Ga", 0.8333, 0.6667, 0.1093], ["Ga", 0.8333, 0.1667, 0.1093], ["N", 0.1667, 0.6667, 0.1228], ["N", 0.3333, 1.0, 0.1228], ["N", 0.1667, 0.1667, 0.1228], ["N", 0.3333, 0.5, 0.1228], ["N", 0.5, 0.8333, 0.1228], ["N", 0.5, 0.3333, 0.1228], ["N", 0.6667, 0.6667, 0.1228], ["N", 0.8333, 1.0, 0.1228], ["N", 0.6667, 0.1667, 0.1228], ["N", 0.8333, 0.5, 0.1228], ["N", 0.0, 0.8333, 0.1228], ["N", 1.0, 0.3333, 0.1228], ["Ga", 0.1667, 0.6667, 0.1639], ["Ga", 0.3333, 1.0, 0.1639], ["Ga", 0.1667, 0.1667, 0.1639], ["Ga", 0.3333, 0.5, 0.1639], ["Ga", 0.5, 0.8333, 0.1639], ["Ga", 0.5, 0.3333, 0.1639], ["Ga", 0.6667, 0.6667, 0.1639], ["Ga", 0.8333, 1.0, 0.1639], ["Ga", 0.6667, 0.1667, 0.1639], ["Ga", 0.8333, 0.5, 0.1639], ["Ga", 0.0, 0.8333, 0.1639], ["Ga", 1.0, 0.3333, 0.1639], ["N", 0.0, 0.5, 0.1774], ["N", 0.1667, 0.8333, 0.1774], ["N", 0.0, 0.0, 0.1774], ["N", 0.1667, 0.3333, 0.1774], ["N", 0.3333, 0.6667, 0.1774], ["N", 0.3333, 0.1667, 0.1774], ["N", 0.5, 0.5, 0.1774], ["N", 0.6667, 0.8333, 0.1774], ["N", 0.5, 0.0, 0.1774], ["N", 0.6667, 0.3333, 0.1774], ["N", 0.8333, 0.6667, 0.1774], ["N", 0.8333, 0.1667, 0.1774], ["Ga", 0.0, 0.5, 0.2186], ["Ga", 0.1667, 0.8333, 0.2186], ["Ga", 0.0, 0.0, 0.2186], ["Ga", 0.1667, 0.3333, 0.2186], ["Ga", 0.3333, 0.6667, 0.2186], ["Ga", 0.3333, 0.1667, 0.2186], ["Ga", 0.5, 0.5, 0.2186], ["Ga", 0.6667, 0.8333, 0.2186], ["Ga", 0.5, 0.0, 0.2186], ["Ga", 0.6667, 0.3333, 0.2186], ["Ga", 0.8333, 0.6667, 0.2186], ["Ga", 0.8333, 0.1667, 0.2186], ["N", 0.1667, 0.6667, 0.232], ["N", 0.3333, 1.0, 0.232], ["N", 0.1667, 0.1667, 0.232], ["N", 0.3333, 0.5, 0.232], ["N", 0.5, 0.8333, 0.232], ["N", 0.5, 0.3333, 0.232], ["N", 0.6667, 0.6667, 0.232], ["N", 0.8333, 1.0, 0.232], ["N", 0.6667, 0.1667, 0.232], ["N", 0.8333, 0.5, 0.232], ["N", 0.0, 0.8333, 0.232], ["N", 1.0, 0.3333, 0.232], ["H", 0.3333, 1.0, 0.2535], ["H", 0.1667, 0.1667, 0.2535], ["H", 0.3333, 0.5, 0.2535], ["H", 0.5, 0.8333, 0.2535], ["H", 0.6667, 0.6667, 0.2535], ["H", 0.6667, 0.1667, 0.2535], ["H", 0.8333, 0.5, 0.2535], ["H", 0.0, 0.8333, 0.2535], ["H", 1.0, 0.3333, 0.2535], ["N", 0.7609, 0.5132, 0.9655], ["Al", 0.4365, 0.6905, 0.8054], ["Al", 0.1956, 0.8339, 0.9287], ["O", 0.5103, 0.2778, 0.82], ["Al", 0.3164, 0.9789, 0.872], ["O", 0.4543, 0.042, 0.7738], ["O", 0.7851, 0.6631, 0.6337], ["O", 0.577, 0.2256, 0.8713], ["N", 0.8134, 0.2846, 0.6779], ["O", 0.8775, 0.7373, 0.7732], ["O", 0.0033, 0.4888, 0.961], ["Si", 0.085, 0.7122, 0.703], ["Al", 0.8922, 0.8654, 0.8465], ["O", 0.5253, 0.7118, 0.838], ["O", 0.994, 0.4706, 0.8655], ["O", 0.701, 0.6366, 0.9202], ["O", 0.3597, 0.8345, 0.7322], ["O", 0.7591, 0.7534, 0.6788], ["Al", 0.8911, 0.1993, 0.6941], ["N", 0.4677, 0.9429, 0.8637], ["Al", 0.6901, 0.7803, 0.9036], ["O", 0.7974, 0.4384, 0.8021], ["O", 0.8294, 0.9194, 0.8133], ["O", 0.4216, 0.4448, 0.8472], ["O", 0.5158, 0.206, 0.6762], ["O", 0.3767, 0.8091, 0.8082], ["Al", 0.5515, 0.409, 0.7337], ["Al", 0.8966, 0.6357, 0.8059], ["N", 0.4994, 0.7139, 0.901], ["O", 0.4807, 0.014, 0.9613], ["Al", 0.1373, 0.1827, 0.9498], ["Al", 0.1244, 0.4908, 0.7295], ["N", 0.6606, 0.8549, 0.6322], ["N", 0.1374, 0.3132, 0.8608], ["Al", 0.139, 0.468, 0.9471], ["O", 0.4809, 0.8505, 0.6815], ["O", 0.6529, 0.1414, 0.9153], ["Al", 0.1226, 0.6111, 0.8844], ["Al", 0.4917, 0.847, 0.6455], ["Al", 0.221, 0.7571, 0.8319], ["O", 0.9416, 0.1167, 0.7681], ["Si", 0.8175, 0.9792, 0.9506], ["Si", 0.7947, 0.8835, 0.7043], ["Al", 0.2825, 0.4763, 0.8453], ["Al", 0.3453, 0.1825, 0.9252], ["O", 0.1249, 0.8135, 0.9614], ["O", 0.7195, 0.8307, 0.9657], ["Al", 0.6476, 0.2947, 0.9042], ["O", 0.2757, 0.6348, 0.8575], ["O", 0.7277, 0.4995, 0.6788], ["Al", 0.1528, 0.153, 0.8534], ["Al", 0.1389, 0.9618, 0.8078], ["N", 0.85, 0.0276, 0.6834], ["Al", 0.4762, 0.9989, 0.9257], ["O", 0.0738, 0.6271, 0.8101], ["Si", 0.3533, 0.7544, 0.7028], ["Al", 0.8134, 0.133, 0.9069], ["Al", 0.6291, 0.6833, 0.6474], ["O", 0.3498, 0.6738, 0.6301], ["N", 0.9953, 0.5024, 0.6318], ["O", 0.5551, 0.5651, 0.7285], ["Al", 0.35, 0.5114, 0.6446], ["Si", 0.8245, 0.6531, 0.6678], ["O", 0.8037, 0.1675, 0.8693], ["O", 0.651, 0.3276, 0.7244], ["N", 0.3197, 0.0139, 0.9119], ["O", 0.3093, 0.1505, 0.863], ["O", 0.9836, 0.2652, 0.9159], ["Al", 0.4028, 0.4885, 0.7001], ["O", 0.4871, 0.9968, 0.6294], ["Al", 0.9549, 0.1056, 0.8037], ["Al", 0.3055, 0.9463, 0.748], ["O", 0.1154, 0.1088, 0.8153], ["Al", 0.6049, 0.5982, 0.847], ["Al", 0.8507, 0.3261, 0.642], ["Al", 0.4797, 0.3056, 0.8541], ["Al", 0.4523, 0.9996, 0.8095], ["Al", 0.6221, 0.4195, 0.8007], ["O", 0.6255, 0.4661, 0.8682], ["O", 0.279, 0.9527, 0.8242], ["O", 0.4869, 0.6115, 0.6715], ["Al", 0.1462, 0.3363, 0.8993], ["O", 0.9916, 0.8087, 0.8239], ["O", 0.4777, 0.4898, 0.962], ["N", 0.2108, 0.7146, 0.6822], ["N", 0.2082, 0.5237, 0.9109], ["O", 0.2175, 0.2366, 0.9159], ["O", 0.0668, 0.4339, 0.7649], ["O", 0.8578, 0.169, 0.6281], ["Al", 0.5069, 0.1636, 0.6411], ["N", 0.212, 0.0835, 0.673], ["O", 0.6767, 0.2918, 0.6271], ["O", 0.3992, 0.1024, 0.7287], ["O", 0.0236, 0.5692, 0.7208], ["N", 0.9966, 0.7375, 0.6742], ["O", 0.561, 0.7221, 0.7776], ["N", 0.3301, 0.5948, 0.7199], ["Al", 0.6894, 0.331, 0.6892], ["Al", 0.3613, 0.1613, 0.6976], ["O", 0.0519, 0.6691, 0.915], ["Al", 0.0872, 0.473, 0.8009], ["N", 0.9474, 0.2839, 0.8145], ["O", 0.7508, 0.2245, 0.765], ["O", 0.2692, 0.524, 0.8089], ["Al", 0.9635, 0.3089, 0.8541], ["O", 0.5502, 0.3469, 0.7675], ["O", 0.0076, 0.008, 0.8653], ["Al", 0.1041, 0.6705, 0.6498], ["O", 0.5038, 0.5379, 0.6253], ["Si", 0.3634, 0.6661, 0.9233], ["N", 0.6971, 0.6035, 0.8129], ["O", 0.1483, 0.8309, 0.6297], ["O", 0.3747, 0.1987, 0.6273], ["Al", 0.4558, 0.771, 0.8671], ["O", 0.1786, 0.7882, 0.8673], ["O", 0.9142, 0.8869, 0.7238], ["O", 0.6349, 0.1176, 0.8199], ["O", 0.805, 0.1108, 0.9628], ["O", 0.1453, 0.3308, 0.9647], ["O", 0.657, 0.8414, 0.7228], ["O", 0.2808, 0.1611, 0.9608], ["O", 0.9831, 0.9809, 0.632], ["O", 0.7971, 0.4637, 0.9089], ["O", 0.9862, 0.027, 0.9608], ["N", 0.758, 0.736, 0.8697], ["Al", 0.8356, 0.0082, 0.6451], ["O", 0.1267, 0.8373, 0.7259], ["Al", 0.7561, 0.5865, 0.8895], ["Al", 0.093, 0.9252, 0.6548], ["O", 0.3453, 0.8069, 0.9226], ["O", 0.1593, 0.9435, 0.7713], ["O", 0.3142, 0.622, 0.9582], ["Al", 0.2533, 0.2354, 0.651], ["Al", 0.7395, 0.7586, 0.7918], ["Al", 0.006, 0.8545, 0.7488], ["Al", 0.7756, 0.2655, 0.8022], ["Al", 0.5674, 0.1969, 0.7528], ["Al", 0.6112, 0.4938, 0.9436], ["O", 0.2793, 0.3819, 0.6725], ["O", 0.2221, 0.3418, 0.6252], ["O", 0.0019, 0.3009, 0.7212], ["O", 0.5249, 0.3199, 0.9244], ["Al", 0.5236, 0.6972, 0.7398], ["N", 0.7869, 0.9619, 0.9161], ["Al", 0.9274, 0.2553, 0.7564], ["Al", 0.6266, 0.1077, 0.8579], ["Al", 0.9105, 0.5494, 0.9394], ["O", 0.4053, 0.3306, 0.7107]]}, "definitions": "The barrier for holes is the channel's valence edge less the insulator's, and that for electrons is the insulator's conduction edge less the channel's. By our own rule, the glass's valence edge passes over one filled level for every 20 anions, which in oxides usually puts it 0.2 to 0.7 eV under the highest, and with nitrogen can put it further. Its conduction edge passes over up to as many empty levels that are spread over fewer than ten atoms.", "run_times": ["r²SCAN and HSE06 on the channel's crystal (4 atoms): 11 s on 16 vCPUs (Intel Xeon).", "melt, quench and vibrations of the glass with PET-MAD, 6 runs (125 atoms): 1,931 to 3,127 s each on 4 vCPUs (AMD EPYC).", "r²SCAN relaxation of the glass in the DFT code, 6 runs (125 atoms): 85 to 412 s each on 16 vCPUs (AMD EPYC, Intel Xeon).", "levels of the glass in the DFT code, once with HSE06 and twice with dielectric-dependent PBE0, 6 runs (125 atoms): 119 to 422 s each on 16 vCPUs (AMD EPYC, Intel Xeon).", "melt and quench of the insulator on the channel with PET-MAD, 10 runs (316 atoms): 1,594 to 2,667 s each on 16 vCPUs (AMD EPYC).", "r²SCAN relaxation of the stack in the DFT code, 10 runs (406 atoms): 342 to 750 s each on 16 vCPUs (AMD EPYC, Intel Xeon)."]}